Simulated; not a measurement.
{"formula": "ScPt2Si", "space_group": "Cmcm", "property": "Seebeck coefficient against doping and temperature", "of": {"carriers": "electrons"}, "method": {"name": "Boltzmann equation at a constant relaxation time, on HSE06's bands with spin–orbit coupling, as our own script fitted them to its levels and r²SCAN's", "program": "The DFT code and BoltzTraP2 26.3.1", "known_error": "In our tests on five undoped semimetals at 300 K, it had the wrong sign in two, and missed the measured coefficients by 8 to 79 μV/K, while it gave another, Fe₂VAl, a false gap of about 1 eV. In later tests with the DFT code on ScAs and WSi₂, whose bands overlap by over 1 eV, it had the right signs, and missed their small coefficients by up to 7 μV/K. Our only test on a doped crystal whose bands overlap by over 0.1 eV in r²SCAN was Cu₃SbSe₄, which is really a semiconductor, and there it missed measured coefficients by up to 370 μV/K."}, "notes": ["Each mass is that of one parabolic band with as many electrons and the same conductivity or Seebeck coefficient. Those are of the electrons alone, and count the undoped crystal's own among them. The Seebeck mass is null where no such band was found.", "The values without an axis are for grains of all orientations side by side.", "While one sign of carrier conducts, the coefficient depends on how the relaxation time changes with energy, and not on its length. The second set of values has scattering in proportion to the density of states, which in doped crystals missed measurements by more, nearly always falling short, and sometimes had the wrong sign. Among undoped semimetals it had the measured sign in CoSi, NbP, NbAs, TaAs and ScAs, but on r²SCAN's bands not in Fe₂VAl.", "Doping only moves the Fermi level in the static crystal's bands, which is crude at 10²¹ per cm³. Phonon drag and polarons are left out, and whether the crystal can be so doped or so heated isn't calculated."], "caution": "Some of these results are doubtful; see the notes after them.", "values": {"seebeck_coefficient_microvolt_per_K": null}, "structure": {"cell": {"a": 3.705, "b": 9.834, "c": 6.971}, "sites": [["Sc", "4c", 0, 0.049, 0.25], ["Pt", "8f", 0, 0.361, 0.0481], ["Si", "4c", 0, 0.7677, 0.25]], "relaxed_in": "r²SCAN", "starting_structure": "a calculated one from the Materials Project"}, "ground_state": {"method": "r²SCAN", "program": "dft", "energy_above_hull_meV_per_atom": 0, "magnetic_order": "none"}, "notes_on_the_results": {"notes": ["The interpolation misses further points by about 21 meV, which is more than our check allows. So the figures are only a guide, and aren't counted as this crystal's values.", "The bands are r²SCAN's, corrected by a fit to HSE06's own levels at 54 k-points. Near the edges the fit misses a point that is left out of it by about 7 meV, on average.", "The bands have an overlap of 2.42 eV, against an overlap of 1.96 eV in r²SCAN with spin–orbit coupling. A narrow gap or an overlap can change much with the method, and these results with it. HSE06 was made self-consistent on a thin k-mesh, which can widen a narrow gap by about 0.05 eV.", "Within 0.3 eV of their bottom, the conduction bands have minima at a point near k = (0.5, 0.5, 0.3) (4 valleys) and at the zone-boundary point k = (0.5, 0.5, 0.5) (2 valleys, 0.06 eV higher). Here k is in the reciprocal axes of the conventional cell. Valleys with a barrier of under 15 meV between them count as one.", "BoltzTraP2 interpolated the bands from 837 k-points that symmetry leaves distinct, and misses further points in and around the overlap by about 21 meV.", "If the real crystal has a gap, even HSE06 may leave it too narrow or closed, since the structure was relaxed without one, which can move the bonds that set it.", "The undoped crystal's own electrons and holes change the coefficient by 10 μV/K or more up to 10²¹ per cm³ at 300 K, up to 10²¹ at 600 K and up to 10²¹ at 900 K, and the second set's often at heavier doping and lower temperature too. Those values, of which some even have their sign reversed, hang on the overlap, and on giving electrons and holes the same relaxation time.", "The undoped values hang on the overlap, and the coefficient above all on the assumption that electrons and holes have the same relaxation time.", "No doping that was calculated gives the coefficient the carriers' own sign, so they have no power factor."]}, "run_times": {"this_property": ["r²SCAN+SOC single point with band energies, 12 runs (8 atoms, 432 k-points): from 16 s (bands at 12 k-points) to 31 s (bands at 129 k-points) on 16 vCPUs (AMD EPYC), summing to 4.7 min.", "Gaussian-process model of a hybrid's correction to the bands, 4 runs: 2 s each on 4 vCPUs (AMD EPYC), summing to 8 s.", "HSE06+SOC single point with band energies, 3 runs (8 atoms, 45 k-points, light settings): from 4.2 min (bands at 12 k-points) to 8.5 min (bands at 18 k-points) on 16 vCPUs (AMD EPYC), summing to 18 min.", "BoltzTraP2, band interpolation and Boltzmann transport (8 atoms, 14 bands, 837 irreducible k-points): 40 s on 4 vCPUs (AMD EPYC).", "BoltzTraP2, band interpolation and search for valleys (8 atoms, 14 bands, 837 irreducible k-points): 26 s on 4 vCPUs (AMD EPYC).", "Together these used 6.1 vCPU-hours."]}}